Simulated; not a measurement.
{"formula": "CaYMg2", "space_group": "P4/mmm", "property": "magnetic ground state among collinear orders", "method": {"name": "r²SCAN", "program": "dft", "known_error": "On metals with no moment on V to Ni or in an f shell in our tests, it told rightly whether a magnet has a net moment or is an antiferromagnet in 4 of 7, gave moments to 7 of 18 that have no magnetic order, and made weak magnets' moments several times too large. Its competing phases and elements may have used any of our builds. Put on one zero, their energies agreed within 0.13 meV per atom in nine of ten, but about one magnetic run in fifty ended in another state."}, "notes": ["The moments are spins alone, and a site's is that within a sphere whose radius is about 0.4 of its atom's shortest bond."], "caution": "Some of these results are doubtful; see the notes after them.", "values": {"magnetic_order": "ferromagnetic", "kind_of_order_is_decided_in_this_method": false, "net_moment_μB_per_formula_unit": 0.33, "magnetisation_T": 0.033, "site_moments_μB": {"Y": 0.15}, "spin_polarisation_at_fermi_level_percent": -13, "list_of_orders": [{"order": "parallel spins", "energy_meV_per_magnetic_atom": 0}, {"order": "spins opposed in all of the Y–Y pairs at 7.79 Å", "energy_meV_per_magnetic_atom": 0.8}, {"order": "no moments", "energy_meV_per_magnetic_atom": 21}]}, "structure": {"cell": {"a": 3.894, "c": 7.761}, "sites": [["Ca", "1a", 0, 0, 0], ["Y", "1b", 0, 0, 0.5], ["Mg", "2h", 0.5, 0.5, 0.2648]], "relaxed_in": "r²SCAN", "starting_structure": "a calculated one from the Alexandria database"}, "ground_state": {"method": "r²SCAN", "program": "dft", "energy_above_hull_meV_per_atom": 13}, "notes_on_the_results": {"notes": ["By their coarse meshes of k-points, the list's energies can be several meV off.", "The polarisation is averaged over about 0.1 eV, and is negative since it favours the minority spin.", "The magnetic order is undecided, since the lowest states are too close to rank with confidence. One of them has opposed spins and no net moment, and the values are for another. DFT often gives a metal weak moments that the real one lacks, so this one's may not be real.", "This is the lowest state found from eight collinear starts. The list's distances and energies, per Y, are from rougher runs with fewer k-points, on the structure relaxed from parallel spins. With the full k-points, and relaxed only where that promised a gain, the best other state lies 0.5 meV per Y higher."]}}